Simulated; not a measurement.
{"formula": "BaSrBiSbO6", "space_group": "F-43m", "property": "relaxed structure and formation energy", "method": {"name": "r²SCAN", "program": "dft", "known_error": "On oxides and halides in our tests, it missed measured formation enthalpies by 0.07 eV per atom and volumes by 1% on average. Its competing phases and elements may have used any of our builds. Put on one zero, their energies agreed within 0.13 meV per atom in nine of ten, but about one magnetic run in fifty ended in another state."}, "notes": ["A learned potential took the relaxation's first steps, and DFT finished it. No distortion of lower symmetry was looked for, except any that an order of spins or orbitals brings, so the crystal may be unstable against one.", "The values with spin–orbit coupling rest on a further run, with no atom moved. All the others leave it out. In our tests on four compounds of Pb, formation energies lay 0.12 eV per atom below measured enthalpies on average without the coupling, and 0.03 below with it.", "The hull is built from a list of measured and predicted phases of these elements, in the same method. Most of those were relaxed by a learned potential and then loosely by DFT, which in a few left the potential's cell as it was.", "Without spin–orbit coupling, which lowers free atoms of Tl, Pb, Bi and Po, the cohesive energy is too high.", "With spin–orbit coupling a gap in r²SCAN is usually too narrow, so it needn't be nearer the real one than the gap without."], "structure": {"cell": {"a": 8.525}, "sites": [["Ba", "4a", 0, 0, 0], ["Sr", "4b", 0.5, 0.5, 0.5], ["Bi", "4c", 0.25, 0.25, 0.25], ["Sb", "4d", 0.75, 0.75, 0.75], ["O", "24g", 0.5174, 0.25, 0.25]], "relaxed_in": "r²SCAN", "before_relaxation": {"source": "a calculated one from the Materials Project", "space_group": "F-43m", "cell": {"a": 8.617}, "sites": [["Ba", "4a", 0, 0, 0], ["Sr", "4b", 0.5, 0.5, 0.5], ["Bi", "4c", 0.25, 0.25, 0.25], ["Sb", "4d", 0.75, 0.75, 0.75], ["O", "24g", 0.5166, 0.25, 0.25]]}}, "values": {"formation_energy_eV_per_atom": -2.181, "energy_above_hull_meV_per_atom": 61, "cohesive_energy_eV_per_atom": 4.75, "band_gap_eV": 2.23, "gap_is_direct": false, "least_direct_gap_eV": 3.45, "density_g_per_cm3": 6.99, "volume_Å3_per_atom": 15.49, "magnetic_order": "none", "formation_energy_with_spin_orbit_eV_per_atom": -2.123, "band_gap_with_spin_orbit_eV": 1.97, "least_direct_gap_with_spin_orbit_eV": 3.18, "dimensions_of_bonding": 3, "is_polar": false, "nearest_neighbours_Å": {"Sb–O": 1.98, "Bi–O": 2.28, "Ba–O": 3.02, "Sr–O": 3.02}, "neighbours": {"Ba": "12 O at 3.02 Å [BaO₁₂ cuboctahedron]", "Sr": "12 O at 3.02 Å [SrO₁₂ cuboctahedron]", "Bi": "6 O at 2.28 Å [BiO₆ octahedron]", "Sb": "6 O at 1.98 Å [SbO₆ octahedron]", "O": "1 Sb at 1.98 Å, 1 Bi at 2.28 Å (Sb–O–Bi 180°), 2 Sr at 3.02 Å and 2 Ba at 3.02 Å"}, "shortest_distances_of_other_pairs_Å": {"Ba–Bi": 3.69, "Ba–Sb": 3.69, "Sr–Bi": 3.69, "Sr–Sb": 3.69}, "lowest_mixture_of_other_formulas": [{"formula": "Ba3SrSb2O9", "space_group": "P-1", "share_of_atoms": 0.3, "formation_energy_eV_per_atom": -2.54, "structure_is_from": "the Materials Project"}, {"formula": "SrBi2O4", "space_group": "C2/m", "share_of_atoms": 0.28, "formation_energy_eV_per_atom": -1.855, "structure_is_from": "the Materials Project"}, {"formula": "Sr2Sb2O7", "space_group": "Imma", "share_of_atoms": 0.22, "formation_energy_eV_per_atom": -2.335, "structure_is_from": "the Materials Project"}, {"formula": "Ba2BiSbO6", "space_group": "C2/m", "share_of_atoms": 0.2, "formation_energy_eV_per_atom": -2.236, "structure_is_from": "the Materials Project"}], "energy_above_that_mixture_meV_per_atom": 61}, "notes_on_the_results": {"notes": ["Through its 12 O, Ba shares faces with 6 Sr, 4 Bi and 4 Sb, and corners with 12 Ba. Through its 12 O, Sr shares faces with 6 Ba, 4 Bi and 4 Sb, and corners with 12 Sr. Through its 6 O, Bi shares faces with 4 Ba and 4 Sr, and corners with 6 Sb. Through its 6 O, Sb shares faces with 4 Ba and 4 Sr, and corners with 6 Bi.", "The formation energy is relative to bcc Ba, fcc Sr (ferromagnetic in r²SCAN, unlike the real metal; the moments lower that metal by about 8 meV per Sr atom), rhombohedral Bi, rhombohedral Sb and O₂ molecules.", "Another structure of this formula, one from the Materials Project in space group P-1, lies 43 meV per atom below the crystal. That structure has a formation energy of −2.224 eV per atom and 15.3 Å³ per atom, and is listed with 20 atoms in its primitive cell. On its own mesh of k-points, that structure's gap is 2.5 eV in r²SCAN.", "No moments survive from a start with parallel spins.", "The band gap is indirect, from X to L. The least direct gap lies at a point near k = (0.64, 0.46, 0.4). Here k is in the reciprocal axes of the conventional cell.", "Without spin–orbit coupling, a wide gap in r²SCAN of an oxide of Bi is typically within about 10% of the measured edge of absorption."]}, "run_times": {"relaxation_and_ground_state": ["The learned potential PET-MAD, first guess at the structure, which DFT may not use (10 atoms): 8 s on 4 vCPUs (AMD EPYC).", "r²SCAN single point, 3 runs (10 atoms): from 9 s (4×4×4 k-mesh) to 17 s (6×6×6 k-mesh) on 4 vCPUs (Intel Xeon), summing to 42 s.", "r²SCAN relaxation (10 atoms, 4×4×4 k-mesh, 5 steps): 11 s on 4 vCPUs (Intel Xeon).", "r²SCAN single point with band energies, 4 runs (10 atoms, 4×4×4 k-mesh): from 14 s (bands at 15 k-points) to 19 s (bands at 32 k-points) on 4 vCPUs (Intel Xeon), summing to 65 s.", "r²SCAN+SOC single point with band energies (10 atoms, 4×4×4 k-mesh, bands at 10 k-points): 28 s on 4 vCPUs (Intel Xeon).", "r²SCAN+SOC single point with band energies (10 atoms, 4×4×4 k-mesh, with a search for the band edges over many further k-points): 7 s on 16 vCPUs (Intel Xeon).", "Together these used 12 vCPU-minutes."]}}